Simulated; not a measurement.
{"formula": "BaGa2Ge2O8", "space_group": "P2_1/c", "property": "point defect", "of": {"defect": "Si on Ga's site", "site": ["Ga", "4e", 0.0712, 0.6919, 0.0615]}, "method": {"name": "HSE06 supercell at one k-point, with the atoms held where r²SCAN left them after a search in PBEsol, and corrected for its size", "program": "VASP 6.6.1, with our DFT code for the band gap and the permittivities, and pydefect 0.10.1 for the correction", "known_error": "Twenty donors' levels were 0.13 eV from measured ones on average, but the eight deeper than 0.1 eV were 0.3 off and the worst 1.2."}, "notes": ["Charges from +1 to −1 were calculated, in a supercell of 104 atoms whose images lie 12.8 Å apart. There, at one mean-value k-point, away from Γ, VASP relaxed twelve defect structures with PBEsol, and then, with r²SCAN, the best at each charge that the defect held. A relaxation stops, often at its first step in the second functional, once it is predicted to gain under 4 meV more in the first or 8 meV in the second, and that gain is counted. One that runs out of steps may have up to 50 meV left. The size correction (after Kumagai and Oba) uses a static permittivity of 7.1 to 7.3 by axis. Of two sites it is on the one that is lowest at a charge of +1, by 0.01 eV in PBEsol. Its other charges were started only there, and on another site its levels may differ.", "Only the nearest neighbours are listed, so longer bonds may be left out.", "The remaining notes are on the crystal's structure and ground state.", "The gap in r²SCAN is typically 20 to 30% too narrow, by our tests."], "caution": "Some of these results are doubtful; see the notes after them.", "structure": {"cell": {"a": 8.794, "b": 9.954, "c": 9.372, "beta": 90.32}, "sites": [["Ba", "4e", 0.2499, 0.0879, 0.1087], ["Ga", "4e", 0.0712, 0.6919, 0.0615], ["Ga", "4e", 0.4328, 0.0798, 0.7288], ["Ge", "4e", 0.0628, 0.0835, 0.7355], ["Ge", "4e", 0.4386, 0.6961, 0.065], ["O", "4e", 0.006, 0.0771, 0.3027], ["O", "4e", 0.0587, 0.6336, 0.6257], ["O", "4e", 0.0629, 0.1916, 0.5898], ["O", "4e", 0.2447, 0.0879, 0.8137], ["O", "4e", 0.2609, 0.6433, 0.0065], ["O", "4e", 0.4297, 0.1906, 0.5746], ["O", "4e", 0.4411, 0.6363, 0.624], ["O", "4e", 0.4928, 0.0896, 0.2992]], "relaxed_in": "r²SCAN", "starting_structure": "a measured one from the Crystallography Open Database"}, "values": {"host_band_gap_eV": 5.32, "stable_charges": null, "transition_levels": [{"charges": "+1/-1", "above_valence_band_eV": null, "below_conduction_band_eV": null}]}, "ground_state": {"method": "r²SCAN", "program": "our DFT code", "energy_above_hull_meV_per_atom": 0, "magnetic_order": "none"}, "notes_on_the_results": {"notes": ["VASP then ran HSE06 on three of the defect's structures and on the perfect cell, with the atoms held. Those are the states that were stable in r²SCAN or might become so, and the hybrid hasn't tested any other charge. The valence-band top is the perfect cell's highest level, moved by r²SCAN's step from its k-point to the true top, and the gap of 5.3 eV is HSE06's by our DFT code.", "As the Fermi level rises through the gap, the defect's charge seems to go from +1 to −1. (+1/−1) isn't settled: at a charge of 0, the study in r²SCAN, with self-interaction taken out, traps its electron, and the hybrid binds it less than that study does, and by under 0.6 eV if at all, on a structure from that study. Whatever that state's energy, the charges +1 and −1 cross 5.02 eV above the valence-band top and 0.30 eV below the conduction-band bottom, so the donor level is at least that deep. The charge of −1 may not be stable at all, since the state at a charge of 0 may lie lower.", "Counting from the valence-band top, the study from r²SCAN's energies, in the same gap, has (+1/0) at 4.70 eV; (0/−1) unsettled at 5.02 eV. That study's energy at a charge of 0 isn't plain r²SCAN's, whose self-interaction tends to spread a carrier. The trapped electron's energy is taken from its orbital, as calculated in the same structure without that carrier. Not all of that study's levels are settled.", "At a charge of +1, it has 4 O at 1.63 Å, where Ga had 4 O at 1.81 to 1.84 Å. At a charge of −1, it has 4 O at 1.64 Å, where Ga had 4 O at 1.81 to 1.84 Å, and lies 0.4 Å off the site, and one O atom has moved 1.3 Å off its site.", "With self-interaction taken out, the study in r²SCAN traps an electron 0.62 eV from the conduction-band bottom, at a charge of 0. Methods can differ by half an eV or more on such a carrier, even on one structure.", "At a charge of −1 the extra electrons spread widely from each of the search's usual starting structures that settled in PBEsol, whose conduction band lies too low. So four distorted starting structures were relaxed again at a k-point where that band lies 0.49 eV higher. The lowest structure that kept those electrons localised was relaxed in r²SCAN at the usual k-point, and kept them there too.", "These further numbers aren't settled. A state at a charge of 0 isn't counted, since a carrier is bound less than in r²SCAN with its self-interaction taken out. If it is counted, then by HSE06's own states, at +1, 0 and −1, (+1/0) lies 0.24 eV inside the conduction band.", "HSE06 often makes so wide a gap too narrow, by a few tenths of an eV or, in the widest, by over 2 eV, so levels may lie further from one edge or both than is given, and one just inside the true gap may be missed.", "The remaining notes are on the crystal's structure and ground state.", "An estimate puts this formula's other structure higher. It rests on a stored DFT result in our DFT code's r²SCAN+rVV10, shifted by a fit to the scale of our DFT code's r²SCAN. Only the shift depends on a structure that a learned potential relaxed."]}, "run_times": {"this_property": ["Our DFT code, r²SCAN single point (52 atoms, 16 k-points): 18 s on 16 vCPUs (AMD EPYC).", "Our DFT code, HSE06 single point with band energies (52 atoms, 8 k-points, bands at 1 k-point): 3.6 min on 32 vCPUs (AMD EPYC).", "Our DFT code, r²SCAN single point with band energies (52 atoms, 24 k-points, bands at 4 k-points): 23 s on 16 vCPUs (AMD EPYC).", "Our DFT code, r²SCAN DFPT Γ-point phonons, permittivity and Born charges with their ground state (52 atoms, 16 k-points, further k-points of its own for the field's response): 4.8 min on 16 vCPUs (AMD EPYC).", "pydefect, finite-size charge corrections, 18 runs: 2 to 3 s each on 4 vCPUs (AMD EPYC), summing to 46 s.", "Its runs, timed or not, include those on the perfect crystal, and the semilocal search for the defect's structures."]}}